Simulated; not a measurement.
{"step": "CH3CH(CH3)NC(CH3)NC(CH2)CH3* → CH3CH(CH3)NC(CH3)N* + CH3CCH2*", "face": "θ-CuAl₂(001)", "about": "Part of a network of reactions for the thermal atomic layer deposition of CuAl2 on itself. The slab was cut from the crystal at rev-vdW-DF2's lattice (a = 6.044, c = 4.870 Å), and is 7.1 Å thick, with its lowest 55% of atoms held and Al outermost. In rev-vdW-DF2 it had the lowest surface energy of 29 endings of 9 low-index faces that aren't polar, each in its smallest cell, at chemical potentials midway between those of the film's equilibria with its two neighbouring solids. In rev-vdW-DF2's tests of this slab with Cl, CO and an adatom, a finer k-mesh than the energies' moved an energy of adsorption by up to 0.07 eV (5.8%), a wider cell (where the site was the same) by 0.02 eV (1.8%), and more held layers by 0.10 eV (8.0%), where the percentages are of those energies' mean size. The film is taken to be this form of the crystal, though it may grow in another, or be amorphous.", "method": "Plane-wave PAW DFT in our DFT code. rev-vdW-DF2 made the structures and vibrations, from starts that learned potentials proposed, and r²SCAN+rVV10, optB88-vdW and RPBE are single points on those structures. optB88-vdW is close kin to rev-vdW-DF2, so their agreement shows little, and RPBE has no dispersion, so it binds large fragments too weakly. A star marks what is adsorbed. Each fragment is alone in its cell on a clean face, where a film that grows is crowded and rough. Energies are electronic, with no zero-point energy unless they say so. The slab is Al80Cu30, with its lowest 60 atoms held, in a cell of 1.83 nm² by 25 Å, with a dipole correction. Its k-mesh is 2×2 shifted for structures and 3×3 for energies, which are extrapolated from a Gaussian smearing of 0.2 eV. Each energy had a search for lower electronic states. rev-vdW-DF2's also tested for a magnet, and the other methods have spin only where it found one. Wavenumbers are with the slab held still, so by the reduced mass the stretch of a bond to one of its atoms is too low, by up to about half where that atom is much the lighter. Reactants and products are each at their lowest found, and apart, from runs that aren't among those timed here. Atoms count as bonded within 1.22 times the sum of their covalent radii plus 0.1 Å, and hollows of different stacking aren't told apart.", "search": "The learned potential PET-MAD began 18 scans and 40 guesses with the bonds half made, and refined the lowest, which it also tried at 24 other places. Another learned potential climbed from 32 copies of the lowest tops. DFT tried 4 of the lowest paths, and a lower one may exist. Moves between sites and conformers are taken to be faster than the step. One calculator jumped between all these structures, which is the likely cause of any warning on its trajectory's energy.", "known_errors": ["Against 15 barriers of small molecules on Ru, Rh, Ir and NiAl, derived from measurements (three are those of functionals that match molecular beams, one of them RPBE), the mean absolute error was 0.41 eV (46% of the mean size) in rev-vdW-DF2, 0.50 (55%) in r²SCAN+rVV10, 0.35 (39%) in optB88-vdW and 0.16 (18%) in RPBE. On average rev-vdW-DF2 put the 7 from the gas 0.56 eV (77%) too low, the 5 splittings on the surface 0.29 eV (31%) too low and the 3 recombinations 0.28 eV (22%) too high. In rev-vdW-DF2, 29 differences between them of over 0.2 eV (0.87 on average) were 58% off, and 86% had the right sign. So rev-vdW-DF2 missed our pass mark (0.2 eV and 25%, with differences under 50% off and 85% right in sign). RPBE met it. Trends between faces are barely tested. No measured case had a halogen, a precursor or a large ligand, or was on Mo or a silicide.", "A random 162 steps were searched again on PET-MAD alone, about three times as hard and from another seed. In rev-vdW-DF2 its top was over 0.1 eV lower (about 14% of a typical barrier) in 24, and that much higher in 11. Only 10 of the lower ones were converged saddles that lead to the products, and those were at most 0.5 eV lower.", "As a test of the program alone, VASP made r²SCAN+rVV10 single points on the same structures for 1099 steps of smaller fragments without spin. Its barriers differed from our DFT code's by a mean 0.004 eV (0.6% of their mean size), and by at most 0.03."], "outcome": "The top is a saddle that was converged on DFT's forces, with a negative curvature along its mode. DFT relaxations from its two sides gave the structures before and after it. Those could stop at 0.05 eV/Å, so either may be a shelf and no true minimum.", "top_above_the_reactants_eV": {"rev-vdW-DF2": 0.97, "r²SCAN+rVV10": 1.02, "optB88-vdW": 0.9, "RPBE": 0.75, "range": "0.27 eV, 30% of their mean size (0.12 eV without RPBE)"}, "reaction_energy_eV": {"rev-vdW-DF2": -1.05, "r²SCAN+rVV10": -1.24, "optB88-vdW": -1.11, "RPBE": -1.46, "range": "0.41 eV, 34% of their mean size (0.19 eV without RPBE)", "signs": "agree"}, "rates": {"about": "By transition-state theory, at kT/h over the highest in free energy of the top and the two sides, with no tunnelling, diffusion or count of equivalent paths. Where two fragments meet, a constant is per site, and is to be multiplied by both coverages. The adsorbate's atoms vibrate harmonically on a rigid slab, with imaginary modes and those under 50 cm⁻¹ raised to that, which understates the entropy of what is loosely bound.", "°C": [200, 300, 400], "forward": {"rev-vdW-DF2_zero_point_change_to_the_top_eV": -0.06, "rev-vdW-DF2_prefactor_over_the_top_at_300_°C_per_s": "4.3e+13", "log10_rate_constant_per_s": {"rev-vdW-DF2": [3.9, 5.7, 6.9], "r²SCAN+rVV10": [3.4, 5.3, 6.6], "optB88-vdW": [4.6, 6.3, 7.4], "RPBE": [6.2, 7.6, 8.5], "range": [2.8, 2.3, 1.9], "range_without_RPBE": [1.2, 1.0, 0.8]}}, "backward": {"rev-vdW-DF2_zero_point_change_to_the_top_eV": 0.01, "rev-vdW-DF2_prefactor_over_the_top_at_300_°C_per_s": "2.1e+12", "log10_rate_constant_per_s": {"rev-vdW-DF2": [-9.2, -5.5, -2.8], "r²SCAN+rVV10": [-11.8, -7.6, -4.6], "optB88-vdW": [-9.2, -5.5, -2.8], "RPBE": [-11.4, -7.2, -4.3], "range": [2.6, 2.1, 1.8], "range_without_RPBE": [2.6, 2.1, 1.8]}}}, "in_rev-vdW-DF2": {"apart": {"CH3CH(CH3)NC(CH3)NC(CH2)CH3*": "C to 1 Al; N to 1 Al; C to 2 Al; N to 2 Al", "CH3CCH2*": "C to 1 Al; C to 2 Al", "CH3CH(CH3)NC(CH3)N*": "N to 2 Al; N to 1 Al"}, "along_the_path": {"before": {"eV_against_the_top_on_the_structures_mesh": -0.75, "parting_C4–N9_Å": 1.51, "bonded": "C to 1 Al (×2); N to 1 Al (×2)"}, "top": {"eV_against_the_top_on_the_structures_mesh": 0.0, "parting_C4–N9_Å": 2.08, "bonded": "C to 1 Al; C to 2 Al; N to 2 Al; N to 1 Al"}, "after": {"eV_against_the_top_on_the_structures_mesh": -1.09, "parting_C4–N9_Å": 3.32, "bonded": "C to 1 Al; N to 2 Al; N to 1 Al"}}, "at_the_top": {"bonds_to_the_slab_Å": {"C1–Al(s)": [2.1], "C4–Al(s)": [2.08, 2.54], "N9–Al(s)": [1.87, 2.08], "N15–Al(s)": [1.97]}, "own_bonds_Å": {"C1–C4": 1.46, "C4–C5": 1.5, "N9–C10": 1.37, "C10–C11": 1.51, "C10–N15": 1.33, "N15–C16": 1.48, "C16–C18": 1.53, "C16–C22": 1.53}, "bader_charge_e": -2.51, "bader_charges_e": {"C1": -0.51, "C4": -0.5, "C5": 0.03, "N9": -1.59, "C10": 0.98, "C11": 0.01, "N15": -1.36, "C16": 0.33, "C18": 0.03, "C22": 0.02}, "work_function_eV": {"clean": 4.06, "with_it": 3.46}, "largest_move_of_a_slab_atom_Å": 0.48, "wavenumbers_cm-1": "311i 40 69 85 96 129 151 161 178 210 224 231 242 253 278 323 335 344 377 411 443 482 488 551 592 651 667 785 841 868 884 900 927 959 973 982 998 1002 1105 1122 1134 1153 1173 1285 1302 1331 1336 1341 1348 1365 1372 1408 1415 1424 1428 1438 1444 1447 1455 1477 2880 2901 2906 2932 2945 2951 2960 2982 2989 2997 3009 3016 3017 3025 3080", "structure_Å": "C1 0.00 0.00 2.24; H2 0.55 0.00 3.19; H3 -0.39 1.00 2.00; C4 -0.97 -1.07 2.05; C5 -1.58 -1.73 3.26; H6 -0.89 -1.82 4.11; H7 -2.39 -1.04 3.58; H8 -2.05 -2.70 3.04; N9 0.47 -2.39 1.35; C10 1.32 -2.90 2.28; C11 0.77 -3.78 3.38; H12 -0.30 -3.93 3.25; H13 1.27 -4.76 3.32; H14 0.95 -3.38 4.38; N15 2.62 -2.71 2.11; C16 3.66 -2.90 3.16; H17 4.59 -2.64 2.63; C18 3.48 -1.87 4.28; H19 2.58 -2.05 4.88; H20 4.35 -1.90 4.95; H21 3.41 -0.85 3.85; C22 3.86 -4.32 3.69; H23 3.84 -5.06 2.87; H24 3.12 -4.61 4.44; H25 4.86 -4.39 4.16; Al(s) 0.94 -0.57 0.45; Al(s) -2.11 -1.02 0.32; Al(s) -0.10 -3.50 -0.05; Al(s) 3.20 -2.78 0.23"}}, "notes": ["Whatever has over nine atoms other than H is in a wider cell than the rest. Each energy is taken against its own cell's clean slab."], "run_times": ["a search for a fragment's poses with the learned potential PET-MAD (135 atoms): 1,033 s on 16 vCPUs (AMD EPYC).", "a search for a step's saddles with the learned potential PET-MAD (135 atoms): 1,924 s on 16 vCPUs (AMD EPYC).", "rev-vdW-DF2 search for a saddle and its ends in our DFT code, with the learned potential PET-MAD choosing the steps, 2 runs (135 atoms): 1,189 to 1,552 s each on 16 vCPUs (AMD EPYC, Intel Xeon).", "rev-vdW-DF2 relaxation of a slab in our DFT code (110 atoms): 31 s on 16 vCPUs (AMD EPYC).", "rev-vdW-DF2 single point on a slab in our DFT code, with a search for lower electronic states, 3 runs (110 to 135 atoms): 31 to 703 s each on 16 vCPUs (AMD EPYC).", "r²SCAN+rVV10 single point on a slab in our DFT code, with a search for lower electronic states, 2 runs (110 to 135 atoms): 165 to 579 s each on 16 vCPUs (AMD EPYC, Intel Xeon).", "optB88-vdW single point on a slab in our DFT code, with a search for lower electronic states, 2 runs (110 to 135 atoms): 66 to 83 s each on 16 vCPUs (AMD EPYC).", "RPBE single point on a slab in our DFT code, with a search for lower electronic states, 2 runs (110 to 135 atoms): 41 to 106 s each on 16 vCPUs (AMD EPYC).", "searches for saddles and their ends with a learned potential, and not DFT (135 atoms): 30 s on one shared H100.", "rev-vdW-DF2 force constants of an adsorbate by finite differences in our DFT code, 5 runs (135 atoms): 618 to 1,246 s each on 16 vCPUs (AMD EPYC, Intel Xeon)."]}